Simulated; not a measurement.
{"formula": "LaScMgGa", "space_group": "F-43m", "property": "relaxed structure and formation energy", "method": {"name": "r²SCAN", "program": "dft", "known_error": "On alloys and other crystals with few anions or none in our tests, it missed measured formation enthalpies by 0.05 eV per atom and volumes by 1.5% on average. Its competing phases and elements may have used any of our builds. Put on one zero, their energies agreed within 0.13 meV per atom in nine of ten, but about one magnetic run in fifty ended in another state."}, "notes": ["A learned potential took the relaxation's first steps, and DFT finished it. No distortion of lower symmetry was looked for, except any that an order of spins or orbitals brings, so the crystal may be unstable against one.", "The hull is built from a list of measured and predicted phases of these elements, in the same method. Most of those were relaxed by a learned potential and then loosely by DFT, which in a few left the potential's cell as it was.", "In our tests the cohesive energies of 22 transition metals missed by 0.4 eV per atom on average, and a compound carries its elements' errors in proportion.", "The states at the Fermi level are averaged over about 0.1 eV.", "Our list of phases has no other structure of this formula, so none was compared."], "values": {"formation_energy_eV_per_atom": -0.331, "energy_above_hull_meV_per_atom": 120, "cohesive_energy_eV_per_atom": 3.46, "band_gap_eV": 0.0, "states_at_fermi_level_per_eV_per_atom": 0.69, "unenhanced_sommerfeld_coefficient_mJ_per_K2_per_mol_of_atoms": 1.62, "density_g_per_cm3": 4.73, "volume_Å3_per_atom": 24.38, "magnetic_order": "none", "dimensions_of_bonding": 3, "is_polar": false, "nearest_neighbours_Å": {"La–Ga": 3.16, "La–Mg": 3.16, "Sc–Mg": 3.16}, "neighbours": {"La": "4 Ga at 3.16 Å, 4 Mg at 3.16 Å and 6 Sc at 3.65 Å", "Sc": "4 Mg at 3.16 Å, 4 Ga at 3.16 Å and 6 La at 3.65 Å", "Mg": "4 La at 3.16 Å and 4 Sc at 3.16 Å", "Ga": "4 La at 3.16 Å and 4 Sc at 3.16 Å"}, "shortest_distances_of_other_pairs_Å": {"Mg–Ga": 3.65}, "lowest_mixture_of_other_formulas": [{"formula": "LaScGa", "space_group": "Pnma", "share_of_atoms": 0.3, "formation_energy_eV_per_atom": -0.542, "structure_is_by_analogy": true}, {"formula": "LaMg2", "space_group": "Fd-3m", "share_of_atoms": 0.3, "formation_energy_eV_per_atom": -0.15, "structure_is_by_analogy": true}, {"formula": "Sc3Ga2", "space_group": "I4/mcm", "share_of_atoms": 0.25, "formation_energy_eV_per_atom": -0.643, "structure_is_from": "the Materials Project"}, {"formula": "LaMgGa", "space_group": "P-62m", "share_of_atoms": 0.15, "formation_energy_eV_per_atom": -0.548, "structure_is_from": "the Materials Project"}], "energy_above_that_mixture_meV_per_atom": 120}, "structure": {"cell": {"a": 7.307}, "sites": [["La", "4a", 0, 0, 0], ["Sc", "4b", 0.5, 0.5, 0.5], ["Mg", "4c", 0.25, 0.25, 0.25], ["Ga", "4d", 0.75, 0.75, 0.75]], "relaxed_in": "r²SCAN", "before_relaxation": {"source": "a calculated one from the Alexandria database", "space_group": "F-43m", "cell": {"a": 7.312}, "sites": [["La", "4a", 0, 0, 0], ["Sc", "4b", 0.5, 0.5, 0.5], ["Mg", "4c", 0.25, 0.25, 0.25], ["Ga", "4d", 0.75, 0.75, 0.75]]}}, "notes_on_the_results": {"notes": ["The formation energy is relative to double hcp La, hcp Sc (ferromagnetic in r²SCAN, unlike the real metal; the moments lower that metal by about 40 meV per Sc atom), hcp Mg and α-Ga.", "No lower state came from starting with parallel or opposed spins."]}, "run_times": {"relaxation_and_ground_state": ["The learned potential PET-MAD, first guess at the structure, which DFT may not use (4 atoms): 11 s on 4 vCPUs (AMD EPYC).", "r²SCAN single point, 14 runs: from 5 s (4 atoms, 7×7×7 k-mesh, light settings) to 32 s (8 atoms, 256 k-points, spin-polarised, light settings) on 4 vCPUs (Intel Xeon), summing to 3.5 min.", "r²SCAN relaxation, 2 runs (4 atoms): 8 s (7×7×7 k-mesh, 3 steps) and 28 s (13×13×13 k-mesh, 4 steps) on 4 vCPUs (Intel Xeon).", "r²SCAN single point with band energies (4 atoms, 8×8×8 k-mesh, bands at 96 k-points): 15 s on 4 vCPUs (Intel Xeon).", "Together these used 18 vCPU-minutes."]}}